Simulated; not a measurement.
{"material": "Hf0.5Zr0.5O2 with Al on 6.25% of the cation sites and compensating vacancies on 1.56% of the O sites, as a (001) film at +2% biaxial strain", "series": ["Hf0.5Zr0.5O2 with 2 Al on cation sites and 1 anion vacancy, in a cell of 32 formula units, as a (001) film: the strain changes", "Fluorite oxides with 2 Al on cation sites and 1 anion vacancy, in a cell of 32 formula units, as a (001) film at +2% strain: the host changes", "Hf0.5Zr0.5O2 with 2 X on cation sites and 1 anion vacancy, in a cell of 32 formula units, as a (001) film at +2% strain: the element X changes", "Hf0.5Zr0.5O2 with 2n Al on cation sites and n anion vacancies, in a cell of 32 formula units, as a (001) film at +2% strain: the number n changes"], "method": "Plane-wave PAW DFT in our DFT code, with static nuclei, in a neutral periodic cell of 32 formula units, Hf15Zr15Al2O63. Structures were searched with the learned potential PET-MAD, which also proposed the steps, and relaxed on r²SCAN+rVV10's forces at the k-point (¼, ¼, ¼). Values in r²SCAN, PBEsol and LDA are each relaxed again in that functional, on its own lattice, and HSE06's are single points on the r²SCAN+rVV10 structures. Energies, gaps and charges are taken on four k-points that include Γ, after a search for lower electronic states, which also tries spin in the main method, and in the others if the gap is narrow. A gap is between the last filled and the first empty level there, a defect's included. The smooth cutoff is centred at 570 eV, or 510 eV in HSE06. The film is a bulk cell with no surfaces, whose plane is held at this strain from the same composition's stress-free polar phase (positive is tensile). It can stretch and shear out of that plane. The polar phase's long axis is a, its polar and spacer layers alternate along b, and its polar axis is c. Space groups are those of the pure oxides. The starting state was tested for a plateau by relaxing its atoms further, towards 0.001 eV/Å, and then its cell if they moved, and any fall of over 0.5 meV per formula unit was kept. The reversed states and any minimum on a route weren't tested so. The cations are in one fixed quasi-random arrangement. Coordinations are Hoppe's effective ones, with their weighted bond lengths. The dopants' and vacancies' sites aren't searched again in the reversed state, so it can differ in energy. Uniform reversal is a climbing elastic band on which the rows of anions along c are held in step, as is the ions' net shift along a and b. The atoms are otherwise free. A barrier is its top over the starting state. That top wasn't tested for a second unstable direction, so a lower way may lie beside it. The polarisation is half the charge that a reversal moves along c, by Berry phases. Those phases, and the images' and the reversed state's energies, are at (¼, ¼, ¼). The steepest slope is the field along c at which the band's own path would run downhill throughout. Nothing is relaxed in a field, so it only estimates the intrinsic coercive field. Real films switch by nuclei and moving walls, at lower fields. The free path holds no atoms, and its barrier depends on the cell's size. It was searched with PET-MAD, on which its way between the saddles rests. The other methods have only the saddle that is highest in the main one.", "known_errors": ["The checks against measurements give mean differences, for r²SCAN+rVV10 unless another method is named. Our marks were set beforehand. A value's is in brackets, and changes between compositions or stresses have to be within 50% of their size, with 80% going the right way.", "The polarisation by the tetragonal route, against spontaneous ones inferred from Y-doped HfO2 films: 12% off on 3 values (mark 20%). This met our marks.", "That polarisation, against √3 times the remanent one of (111) HfO2 films with Ce, Y or Zr: 2.1 times as large on 5 values (mark 20%); the changes are 46% off; 2 of 2 go the right way. This missed our marks. A remanent value counts only the part of a film that is polar and switches.", "The steepest slope of a uniform reversal's energy against its polarisation, on the route where it's least, against the coercive fields along c of (111) HfO2 films with Ce, Y or Zr: 7.7 times as large on 5 values (mark 50%). This missed our marks. Films switch by nuclei and moving walls.", "Barriers have no measured values. Other dopants weren't checked, nor the effects of vacancies or strain.", "VASP's r²SCAN+rVV10 differs by 4% on 22 barriers (of 74 meV per formula unit on average).", "In undoped crystals, on 24 barriers (of 106 meV per formula unit on average), the differences from the RPA are 5% for r²SCAN+rVV10, 7% for r²SCAN, 5% for PBEsol, 9% for LDA and 12% for HSE06.", "The free path is searched twice, the second time harder, and the lower sound one is kept. ", "Our DFT code warns that the Berry phases' mesh is coarse, but 2×2×4 k-points changed 15 polarisations by 0.3% at most.", "Another quasi-random arrangement of the dopants changed 48 uniform barriers by 11% on average, and 37 meV per formula unit at most."], "doubts": ["Some of these results are doubtful; see the notes after them."], "starting_state": {"r²SCAN+rVV10": {"a_b_c_A": [5.345, 5.119, 4.996], "angles_deg": [90.2, 90.2, 90.0], "volume_per_cation_site_A3": 34.18, "by_element": {"Al": {"coordination": 4.8, "bond_A": 1.894, "bader_charge_e": 2.59}, "Hf": {"coordination": 6.4, "bond_A": 2.13, "bader_charge_e": 2.73}, "Zr": {"coordination": 6.3, "bond_A": 2.142, "bader_charge_e": 2.69}, "O": {"coordination": 3.2, "bond_A": 2.118, "bader_charge_e": -1.37}}, "mean_anion_shifts_from_fluorite_A": {"tetragonal_along_a": 0.386, "polar_along_c": 0.212, "antipolar_along_c": 0.241}, "mean_stress_in_the_plane_GPa": 7.4}, "gap_eV": {"r²SCAN+rVV10": 3.92, "HSE06": 5.04}}, "uniform_reversal": {"by the tetragonal structure": {"motion": "The threefold oxygens go back through their fluorite sites, and the same layers end polar.", "barrier_meV_per_formula_unit": {"r²SCAN+rVV10": 32.3, "PBEsol": 29.0, "LDA": 39.3}, "polarisation_uC_per_cm2": {"r²SCAN+rVV10": 34.9, "PBEsol": 36.7, "LDA": 40.7}, "reversed_state's_energy_meV_per_formula_unit": {"r²SCAN+rVV10": 30.9, "PBEsol": 27.4, "LDA": 32.0}, "no_field": "In r²SCAN+rVV10, PBEsol and LDA the band takes another way, or is too irregular for one.", "r²SCAN+rVV10": {"tetragonal_minimum": "a distorted one, in which only 30% of the Hf and Zr that could have eight bonds keep them", "note": "A structure on the way lies below both polar states, so they're only metastable against it.", "anions'_mean_travel_against_the_cations_A": 0.405, "effective_charge_of_an_anion_over_that_travel_e": -1.87, "images": {"charge_switched_uC_per_cm2": [0.0, 4.1, 8.3, 12.7, 16.2, 23.1, 28.6, 32.5, 35.0, 36.4, 37.9, 38.4, 39.0, 39.3, 39.1, 39.1, 39.2, 39.3, 40.0, 40.5, 40.1, 39.4, 38.8, 37.2, 40.9, 47.5, 56.0, 64.0, 69.8], "energy_meV_per_formula_unit": [0.0, 2.6, 7.6, 11.6, 12.8, 6.8, -7.3, -23.1, -35.8, -43.6, -41.8, -31.6, -15.0, 2.8, 10.1, 10.1, 10.2, 9.8, 9.1, 8.1, 11.0, 5.1, -16.2, -30.7, -17.8, 8.1, 27.3, 32.5, 30.9], "largest_force_left_eV_per_A": 0.06}}, "top": {"r²SCAN+rVV10": {"a_b_c_A": [5.345, 5.119, 5.023], "angles_deg": [89.8, 87.9, 90.0], "volume_per_cation_site_A3": 34.34, "by_element": {"Al": {"coordination": 5.1, "bond_A": 1.925, "bader_charge_e": 2.6}, "Hf": {"coordination": 6.1, "bond_A": 2.117, "bader_charge_e": 2.73}, "Zr": {"coordination": 6.0, "bond_A": 2.121, "bader_charge_e": 2.68}, "O": {"coordination": 3.1, "bond_A": 2.106, "bader_charge_e": -1.37}}, "mean_anion_shifts_from_fluorite_A": {"tetragonal_along_a": 0.392, "polar_along_c": -0.159, "antipolar_along_c": -0.219}, "mean_stress_in_the_plane_GPa": 5.3}, "gap_eV": {"r²SCAN+rVV10": 3.89, "HSE06": 5.01}}}, "with the layers changing roles": {"motion": "The spacer layers turn polar as the polar ones turn into spacers. Halfway is the Pbcn structure, or the tetragonal one where the antipolar shift vanishes.", "no_band_to_a_reversed_state": "In r²SCAN+rVV10 the reversed state distorted past our own limits for counting it as that phase, or changed its variant. It ended 0.30 Å rms from the pure polar phase, with 5 atoms over 0.7 Å from its sites, and 38% of the way to the monoclinic phase."}, "across the cation planes": {"motion": "The threefold oxygens go on through a plane of cations, by the Pbcm structure. That moves charge the opposite way to the other two routes.", "barrier_meV_per_formula_unit": {"r²SCAN+rVV10": 168.4, "PBEsol": 163.7, "LDA": 149.5, "HSE06": 204.4}, "polarisation_uC_per_cm2": {"r²SCAN+rVV10": 76.1, "PBEsol": 74.7, "LDA": 72.8}, "steepest_slope_as_a_field_there_and_back_MV_per_cm": {"r²SCAN+rVV10": [18.2, 15.7], "PBEsol": [18.2, 15.7], "LDA": [18.1, 15.6]}, "reversed_state's_energy_meV_per_formula_unit": {"r²SCAN+rVV10": 9.5, "PBEsol": 8.6, "LDA": 9.6}, "r²SCAN+rVV10": {"anions'_mean_travel_against_the_cations_A": 0.8, "effective_charge_of_an_anion_over_that_travel_e": -2.06, "images": {"charge_switched_uC_per_cm2": [0.0, 8.5, 19.6, 35.2, 54.2, 77.0, 97.9, 116.9, 132.4, 144.4, 152.2], "energy_meV_per_formula_unit": [0.0, 10.0, 46.5, 103.1, 148.2, 168.3, 149.5, 104.4, 53.2, 19.1, 9.5], "largest_force_left_eV_per_A": 0.05}}, "top": {"r²SCAN+rVV10": {"a_b_c_A": [5.345, 5.119, 4.852], "volume_per_cation_site_A3": 33.19, "by_element": {"Al": {"coordination": 5.2, "bond_A": 1.947, "bader_charge_e": 2.58}, "Hf": {"coordination": 6.5, "bond_A": 2.151, "bader_charge_e": 2.72}, "Zr": {"coordination": 6.4, "bond_A": 2.157, "bader_charge_e": 2.67}, "O": {"coordination": 3.2, "bond_A": 2.128, "bader_charge_e": -1.37}}, "mean_anion_shifts_from_fluorite_A": {"tetragonal_along_a": 0.366, "polar_along_c": 0.599, "antipolar_along_c": 0.599}, "mean_stress_in_the_plane_GPa": 11.0}, "gap_eV": {"r²SCAN+rVV10": 3.62, "HSE06": 4.76}}}}, "easiest_uniform_route": {"r²SCAN+rVV10": "by the tetragonal structure", "PBEsol": "by the tetragonal structure", "LDA": "by the tetragonal structure"}, "lowest_free_path_found": {"search": "PET-MAD relaxed 8 paths, towards 2 reversed states. The one that was kept, by its r²SCAN+rVV10 top, began as the route by the tetragonal structure, taken as a moving front. It has 1 high summit in PET-MAD, of which r²SCAN+rVV10 refined 1.", "barrier_meV_per_formula_unit": {"r²SCAN+rVV10": 31.2, "PBEsol": 27.7}, "note": "Its rows of oxygen are in step at its top, as at a saddle of uniform reversal, though a single atom can lead the motion there.", "PET-MAD": {"deepest_well_on_the_way_under_both_polar_states_meV_per_formula_unit": 69}, "r²SCAN+rVV10": {"barrier_eV_per_cell": 1.0, "rows_of_oxygen_at_the_top": {"under a fifth of the way": 0, "on their way": 0, "over four fifths of the way": 8}}, "top": {"r²SCAN+rVV10": {"a_b_c_A": [5.345, 5.119, 5.02], "angles_deg": [89.8, 88.5, 90.0], "volume_per_cation_site_A3": 34.33, "by_element": {"Al": {"coordination": 5.0, "bond_A": 1.923, "bader_charge_e": 2.59}, "Hf": {"coordination": 6.2, "bond_A": 2.12, "bader_charge_e": 2.73}, "Zr": {"coordination": 6.0, "bond_A": 2.123, "bader_charge_e": 2.68}, "O": {"coordination": 3.1, "bond_A": 2.109, "bader_charge_e": -1.37}}, "mean_anion_shifts_from_fluorite_A": {"tetragonal_along_a": 0.392, "polar_along_c": -0.169, "antipolar_along_c": -0.222}, "mean_stress_in_the_plane_GPa": 5.7}, "gap_eV": {"r²SCAN+rVV10": 3.91, "HSE06": 5.03}}}, "changes": {"from": "Hf0.5Zr0.5O2 with Al on 6.25% of the cation sites and compensating vacancies on 1.56% of the O sites, as a (001) film at 0% biaxial strain", "the barrier to uniform reversal by the tetragonal structure, in meV per formula unit": {"r²SCAN+rVV10": -16.8, "PBEsol": -16.3, "LDA": -10.8, "methods_agree_on_the_sign": "yes among these, but the polar phase isn't kept in r²SCAN"}, "the barrier to uniform reversal across the cation planes, in meV per formula unit": {"r²SCAN+rVV10": 22.3, "PBEsol": 18.8, "LDA": 9.7, "HSE06": 28.9, "methods_agree_on_the_sign": "yes among these, but the polar phase isn't kept in r²SCAN"}, "the barrier on the lowest free path found, in meV per formula unit": {"methods_agree_on_the_sign": "yes among these, but the polar phase isn't kept in r²SCAN, and there is no value in LDA", "note": "In the other case the free path's top may not be its true saddle. Its record lists a further doubt on this. The two paths lead to different reversed states, by different routes, which the methods can rank differently. The two paths differ in kind, as only one has its rows in step at its top."}, "the polarisation that reverses by the tetragonal structure, in μC/cm²": {"r²SCAN+rVV10": -8.4, "PBEsol": -8.1, "LDA": -6.6, "methods_agree_on_the_sign": "yes among these, but the polar phase isn't kept in r²SCAN"}, "the polarisation that reverses across the cation planes, in μC/cm²": {"r²SCAN+rVV10": 3.5, "PBEsol": 3.3, "LDA": 1.8, "methods_agree_on_the_sign": "yes among these, but the polar phase isn't kept in r²SCAN"}}, "r²SCAN+rVV10_structure_at_the_top_by_the_tetragonal_structure": {"cell_A": [[10.69, 0.0, 0.0], [0.0, 10.239, 0.0], [0.361, 0.035, 10.04]], "fractional_positions": {"Al": "0.9822 0.9804 0.0206; 0.2819 0.5009 0.2783", "Hf": "0.9915 0.0026 0.5256; 0.0165 0.2310 0.7848; 0.9832 0.4936 0.5098; 0.0099 0.7446 0.2739; 0.2283 0.2663 0.5128; 0.2306 0.7446 0.5216; 0.5175 0.2413 0.2792; 0.5132 0.2422 0.7790; 0.4857 0.5051 0.0299; 0.4796 0.5016 0.5227; 0.5159 0.7437 0.2787; 0.7684 0.0088 0.7801; 0.7331 0.2472 0.0167; 0.7341 0.2418 0.5219; 0.7365 0.7470 0.0227", "Zr": "0.0149 0.2362 0.2643; 0.9824 0.4984 0.0171; 0.9964 0.7348 0.7699; 0.2691 0.0138 0.2825; 0.2663 0.0214 0.7678; 0.2467 0.2584 0.0268; 0.2620 0.5110 0.7801; 0.2422 0.7319 0.0555; 0.4838 0.9969 0.0206; 0.4888 0.0020 0.5264; 0.5106 0.7391 0.7775; 0.7731 0.0057 0.2716; 0.7604 0.5045 0.2733; 0.7596 0.5044 0.7696; 0.7369 0.7460 0.5230", "O": "0.1729 0.1410 0.1691; 0.1075 0.1228 0.4082; 0.1506 0.1298 0.6550; 0.1049 0.0821 0.9088; 0.0707 0.3475 0.0977; 0.1704 0.3846 0.3647; 0.0660 0.3500 0.6106; 0.1698 0.3482 0.8578; 0.1593 0.6131 0.1886; 0.0801 0.6470 0.4302; 0.1460 0.6216 0.6646; 0.1073 0.6350 0.9145; 0.0785 0.8505 0.0981; 0.1690 0.8625 0.3658; 0.0824 0.8668 0.6384; 0.4125 0.1316 0.1522; 0.3603 0.1453 0.4060; 0.4003 0.1306 0.6585; 0.3603 0.1397 0.9018; 0.3201 0.4110 0.1202; 0.4208 0.3990 0.3573; 0.3209 0.4012 0.6155; 0.4195 0.3947 0.8700; 0.3996 0.6388 0.1580; 0.3410 0.6250 0.4038; 0.3941 0.6350 0.6547; 0.3554 0.6352 0.9102; 0.3240 0.8995 0.1170; 0.4251 0.8974 0.3629; 0.3211 0.9011 0.6092; 0.4012 0.8908 0.8629; 0.6617 0.1188 0.1525; 0.6099 0.1094 0.4009; 0.6495 0.1098 0.6525; 0.6078 0.1096 0.9007; 0.5719 0.3498 0.1096; 0.6720 0.3472 0.3602; 0.5666 0.3452 0.6078; 0.6698 0.3473 0.8547; 0.6460 0.6129 0.1482; 0.5998 0.6105 0.4005; 0.6419 0.6119 0.6490; 0.6042 0.6089 0.8997; 0.5746 0.8482 0.1096; 0.6756 0.8480 0.3568; 0.5722 0.8469 0.6103; 0.6683 0.8526 0.8614; 0.9266 0.1038 0.1474; 0.8598 0.1397 0.3976; 0.8999 0.1310 0.6521; 0.8577 0.1428 0.8991; 0.8231 0.3924 0.1064; 0.9225 0.3983 0.3484; 0.8167 0.3991 0.6001; 0.9231 0.3995 0.8516; 0.8997 0.6304 0.1489; 0.8474 0.6334 0.3959; 0.8919 0.6300 0.6457; 0.8512 0.6340 0.8977; 0.8304 0.8878 0.1129; 0.9229 0.8955 0.3717; 0.8291 0.8921 0.6207; 0.9255 0.8953 0.8712"}}, "notes_on_the_results": {"doubts": ["In r²SCAN, the polar phase distorted past our own limits for counting it as that phase, or changed its variant. It ended 0.35 Å rms from the pure polar phase, with 9 atoms over 0.7 Å from its sites, and 43% of the way to the monoclinic phase.", "In r²SCAN+rVV10 the band by the tetragonal structure passes through a structure 44 meV per formula unit below both polar states. The barrier that is given counts from the start, and the climb out of that structure is larger.", "The structure found as the top of the route by the tetragonal structure lies no higher than an end of its path in HSE06 (25.4 meV per formula unit), so it's no top there, and isn't given as a barrier.", "In PET-MAD the free path passes through a structure 69 meV per formula unit below both polar states. The barrier that is given counts from the start, and the climb out of that structure is larger.", "The structure found as the free path's top lies no higher than an end of its path in LDA (28.6 meV per formula unit) and HSE06 (25.3 meV per formula unit), so it's no top there, and isn't given as a barrier."]}, "run_times": ["tighter r²SCAN+rVV10 relaxations of the phases in our DFT code, 5 runs (95 atoms): 43 to 227 s each on 8 vCPUs (AMD EPYC, Intel Xeon).", "one route's r²SCAN+rVV10 relaxations and elastic bands in our DFT code, with starts and steps from PET-MAD, 4 runs (95 atoms): 229 to 3,693 s each on 8 vCPUs (AMD EPYC, Intel Xeon).", "a search for paths with PET-MAD, and its r²SCAN+rVV10 saddles in our DFT code, 2 runs (95 atoms): 1,347 to 2,243 s each on 16 vCPUs (AMD EPYC, Intel Xeon).", "r²SCAN+rVV10 single points in our DFT code, with a search for lower electronic states and Bader charges (95 atoms): 1,877 s on 8 vCPUs (AMD EPYC).", "the phases, bands and saddle relaxed again in r²SCAN, in our DFT code, with steps from PET-MAD (95 atoms): 602 s on 8 vCPUs (AMD EPYC).", "tighter r²SCAN relaxations of the phases in our DFT code (95 atoms): 168 s on 8 vCPUs (AMD EPYC).", "r²SCAN single points in our DFT code, with a search for lower electronic states (95 atoms): 614 s on 8 vCPUs (Intel Xeon).", "the phases, bands and saddle relaxed again in PBEsol, in our DFT code, with steps from PET-MAD (95 atoms): 3,254 s on 8 vCPUs (AMD EPYC).", "tighter PBEsol relaxations of the phases in our DFT code (95 atoms): 688 s on 8 vCPUs (Intel Xeon).", "PBEsol single points in our DFT code, with a search for lower electronic states (95 atoms): 153 s on 8 vCPUs (AMD EPYC).", "the phases, bands and saddle relaxed again in LDA, in our DFT code, with steps from PET-MAD (95 atoms): 6,704 s on 8 vCPUs (Intel Xeon).", "tighter LDA relaxations of the phases in our DFT code (95 atoms): 195 s on 8 vCPUs (Intel Xeon).", "LDA single points in our DFT code, with a search for lower electronic states (95 atoms): 211 s on 8 vCPUs (Intel Xeon).", "HSE06 single points in our DFT code, with a search for lower electronic states, 2 runs (95 atoms): 14 to 58 s each on one H100.", "r²SCAN+rVV10 single points in our DFT code, with a search for lower electronic states and Berry phases (95 atoms): 2,175 s on 8 vCPUs (AMD EPYC).", "PBEsol single points in our DFT code, with a search for lower electronic states and Berry phases (95 atoms): 528 s on 8 vCPUs (AMD EPYC).", "LDA single points in our DFT code, with a search for lower electronic states and Berry phases (95 atoms): 648 s on 8 vCPUs (Intel Xeon)."]}